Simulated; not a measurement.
{"layers_of": "SiH3", "formula": "SiH3", "series": "Only the coverage changes.", "face": "tetragonal WSi₂(112)", "about": "Part of a network of reactions for the thermal atomic layer deposition of WSi2 on itself. The slab was cut from the crystal at rev-vdW-DF2's lattice (a = 3.226, c = 7.858 Å), and is 8.4 Å thick, with its lowest 57% of atoms held and Si outermost. In rev-vdW-DF2 it had the lowest surface energy of 19 endings of 9 low-index faces that aren't polar, each in its smallest cell, at chemical potentials midway between those of the film's equilibria with its two neighbouring solids. In rev-vdW-DF2's tests of this slab with Cl, CO and an adatom, a finer k-mesh than the energies' moved an energy of adsorption by up to 0.005 eV (0.3%), a wider cell (where the site was the same) by 0.04 eV (2.4%), and more held layers by 0.09 eV (5.5%), where the percentages are of those energies' mean size. Its outer atoms shift off their symmetric places, in patterns that lie within 0.02 eV a cell of one another. The film is taken to be this form of the crystal, though it may grow in another, or be amorphous.", "method": "Plane-wave PAW DFT in our DFT code. rev-vdW-DF2 made the structures and vibrations, from starts that learned potentials proposed, and r²SCAN+rVV10, optB88-vdW and RPBE are single points on those structures. optB88-vdW is close kin to rev-vdW-DF2, so their agreement shows little. RPBE has no dispersion, so it binds large fragments too weakly, to the slab and to each other. A star marks what is adsorbed. Energies are electronic, with no zero-point energy unless they say so. PET-MAD ran with D3 dispersion. The slab is W24Si60, with its lowest 48 atoms held, in a cell of 1.24 nm² by 25 Å, with a dipole correction. Its k-mesh is 2×2 shifted for structures and 3×3 for energies, which are extrapolated from a Gaussian smearing of 0.2 eV. Each energy had a search for lower electronic states. rev-vdW-DF2's also tested for a magnet, and the other methods have spin only where it found one. Each layer is the lowest that was found with every copy whole and touching the slab, and with no atom of the slab over about 1.8 Å from its site. It has to repeat with the cell, so an order that doesn't fit is missed. Copies may not come within bonding distance, of about 1.25 single bonds, except by metal, Si or B atoms, or as bare P. Nothing here tests a layer against breaking up, or against a compound of the film.", "known_errors": ["Against 9 binding energies of H, O and small molecules on Ru, Rh and Ir, derived from measurements, the mean absolute error was 0.33 eV (29% of the mean size) in rev-vdW-DF2, 0.49 (43%) in r²SCAN+rVV10, 0.33 (29%) in optB88-vdW and 0.29 (25%) in RPBE. In rev-vdW-DF2, all of them were too strong. RPBE's error is mostly that of NH₃ and two alkanes, which it binds too weakly or not at all. In rev-vdW-DF2, 7 differences between them of over 0.2 eV (0.61 on average) were 25% off, and 100% had the right sign. So rev-vdW-DF2 missed our pass mark (0.2 eV and 25%, with differences under 50% off and 85% right in sign). Trends between faces are barely tested. No measured case had a halogen, a precursor or a large ligand, or was on Mo or a compound.", "Against the 7 densest layers seen in vacuum on Ru and Rh, the mean absolute error was 0.10 of a layer (17% of the mean size) in rev-vdW-DF2, 0.14 (23%) in r²SCAN+rVV10, 0.10 (17%) in optB88-vdW and 0.08 (14%) in RPBE. Ours end where one more molecule binds by under 30 kT, partly at assumed temperatures, and Cl's and Br's were 56% and 31% too dense in rev-vdW-DF2, though slow sticking may limit the measured ones. Against 2 measured falls of binding with coverage on Ru, the mean absolute error was 0.18 eV (41% of the mean size) in rev-vdW-DF2, 0.15 (34%) in r²SCAN+rVV10, 0.18 (40%) in optB88-vdW and 0.07 (16%) in RPBE. So rev-vdW-DF2 met our pass mark (20% in the layers, and 0.2 eV and 50% in the falls). No measured case was of a large ligand, or on Mo or a compound.", "For 42 random fragments and faces, a search twice as long from another seed differed by 0.010 eV a copy on average over 216 counts (4% of their mean change with coverage), and 0.24 at worst, where no atom of the slab had moved by over 0.8 Å. Where one had, it was 0.037 eV a copy on average over 69 counts (11% of their mean change with coverage), and 0.23 at worst.", "In 54 random cases with no spin in the narrower cells, VASP's r²SCAN+rVV10 gave the changes in a copy's mean energy with coverage within 0.011 eV of this program's on average (2.4% of their mean size), and 0.05 eV at worst."], "search": "At each count the learned potential PET-MAD began 64 to 96 relaxations, of ordered and random arrangements and of changes to the lowest. Another learned potential also ranked the lowest, with short anneals. DFT relaxed up to 4 of each count, and a lower one may exist.", "reaction": "SiH4(g) → SiH3* + 0.5 H2(g)", "how_to_read": "A further copy's energy is the mean for those added since the row before. Structures have z from the clean slab's highest atom, and leave out H. Distances between copies leave out H. Only the last listed copy vibrates, with everything else still, and it needn't be a typical one.", "clean_face_in_rev-vdW-DF2": {"sides_Å": [[12.88, 0.0], [-3.26, 9.66]], "repeats_of_its_smallest_cell": 6, "work_function_eV": 4.63, "highest_atoms_Å": "Si 4.67 4.68 -1.62; Si 7.90 1.46 -1.62; Si 11.11 4.68 -1.62; Si 1.46 1.46 -1.62; Si 1.44 7.89 -1.62; Si 7.88 7.90 -1.62; W 7.12 3.92 -1.21; W 10.36 0.70 -1.21; W 0.68 3.92 -1.21; W 3.92 0.70 -1.21; W 3.89 7.14 -1.21; W 10.33 7.14 -1.21; Si 6.29 6.27 -0.50; Si 9.53 3.05 -0.50; Si -0.15 6.27 -0.50; Si 3.09 3.05 -0.50; Si 3.06 9.49 -0.50; Si 9.50 9.49 -0.50; Si 5.70 2.22 0.00; Si 5.67 8.66 0.00; Si 12.14 2.22 0.00; Si -0.76 8.66 0.00; Si 2.47 5.44 0.00; Si 8.91 5.44 0.00"}, "layers": [{"copies": 1, "per_nm²": 0.8, "each_further_copy_eV": {"rev-vdW-DF2": -0.83, "r²SCAN+rVV10": -0.9, "optB88-vdW": -0.84, "RPBE": -0.55, "range": "0.35 eV, 45% of their mean size (0.07 eV without RPBE)", "signs": "agree"}, "in_rev-vdW-DF2": {"copies_by_their_bonds": {"Si to 1 Si": 1}, "bonds_to_the_slab_Å": {"Si–Si": "2.35"}, "mean_bader_charge_e": 0.06, "work_function_eV": 4.64, "largest_move_of_a_slab_atom_Å": 0.11, "the_last_copy's_wavenumbers_cm-1": "49 60 109 282 468 479 829 904 906 2125 2139 2144", "structure_Å": "Si 2.48 -0.91 2.45"}}, {"copies": 3, "per_nm²": 2.4, "each_further_copy_eV": {"rev-vdW-DF2": -0.79, "r²SCAN+rVV10": -0.82, "optB88-vdW": -0.81, "RPBE": -0.48, "range": "0.34 eV, 47% of their mean size (0.03 eV without RPBE)", "signs": "agree"}, "mean_of_all_copies_eV": {"rev-vdW-DF2": -0.8, "r²SCAN+rVV10": -0.85, "optB88-vdW": -0.82, "RPBE": -0.5}, "in_rev-vdW-DF2": {"copies_by_their_bonds": {"Si to 1 Si": 3}, "bonds_to_the_slab_Å": {"Si–Si": "2.35"}, "to_the_nearest_other_copy_Å": "4.77 to 4.85", "mean_bader_charge_e": 0.06, "work_function_eV": 4.69, "largest_move_of_a_slab_atom_Å": 0.12, "the_last_copy's_wavenumbers_cm-1": "51 59 117 281 465 477 824 900 905 2124 2137 2144", "structure_Å": "Si -0.75 2.42 2.44; Si 5.67 8.55 2.47; Si 5.61 2.42 2.45"}}, {"copies": 4, "per_nm²": 3.2, "each_further_copy_eV": {"rev-vdW-DF2": -0.75, "r²SCAN+rVV10": -0.75, "optB88-vdW": -0.78, "RPBE": -0.4, "range": "0.38 eV, 57% of their mean size (0.03 eV without RPBE)", "signs": "agree"}, "mean_of_all_copies_eV": {"rev-vdW-DF2": -0.79, "r²SCAN+rVV10": -0.83, "optB88-vdW": -0.81, "RPBE": -0.48}, "in_rev-vdW-DF2": {"copies_by_their_bonds": {"Si to 1 Si": 4}, "bonds_to_the_slab_Å": {"Si–Si": "2.35 to 2.36"}, "to_the_nearest_other_copy_Å": "4.79", "mean_bader_charge_e": 0.06, "work_function_eV": 4.73, "largest_move_of_a_slab_atom_Å": 0.13, "the_last_copy's_wavenumbers_cm-1": "54 66 118 280 466 475 823 900 903 2121 2137 2145", "structure_Å": "Si 8.92 5.34 2.47; Si 5.58 8.98 2.43; Si 2.48 5.33 2.47; Si -0.85 8.98 2.43"}}, {"copies": 5, "per_nm²": 4.0, "each_further_copy_eV": {"rev-vdW-DF2": -0.59, "r²SCAN+rVV10": -0.55, "optB88-vdW": -0.63, "RPBE": -0.12, "range": "0.51 eV, 108% of their mean size (0.08 eV without RPBE)", "signs": "agree"}, "mean_of_all_copies_eV": {"rev-vdW-DF2": -0.75, "r²SCAN+rVV10": -0.77, "optB88-vdW": -0.78, "RPBE": -0.41}, "in_rev-vdW-DF2": {"copies_by_their_bonds": {"Si to 1 Si": 5}, "bonds_to_the_slab_Å": {"Si–Si": "2.35 to 2.36"}, "to_the_nearest_other_copy_Å": "4.44 to 4.76", "mean_bader_charge_e": 0.06, "work_function_eV": 4.78, "largest_move_of_a_slab_atom_Å": 0.28, "the_last_copy's_wavenumbers_cm-1": "55 66 140 279 462 475 821 898 903 2123 2140 2143", "structure_Å": "Si 5.47 8.78 2.48; Si -0.58 8.44 2.44; Si 8.57 5.62 2.48; Si 5.36 2.56 2.45; Si -0.70 2.51 2.44"}}, {"copies": 6, "per_nm²": 4.8, "each_further_copy_eV": {"rev-vdW-DF2": -0.72, "r²SCAN+rVV10": -0.86, "optB88-vdW": -0.62, "RPBE": -0.05, "range": "0.81 eV, 144% of their mean size (0.24 eV without RPBE)", "signs": "agree"}, "mean_of_all_copies_eV": {"rev-vdW-DF2": -0.74, "r²SCAN+rVV10": -0.79, "optB88-vdW": -0.75, "RPBE": -0.35}, "in_rev-vdW-DF2": {"copies_by_their_bonds": {"Si to 1 Si": 5, "H to 1 Si; Si to 2 Si and 1 W": 1}, "bonds_to_the_slab_Å": {"H–Si": "1.67", "Si–Si": "2.36 to 2.84", "Si–W": "2.51"}, "to_the_nearest_other_copy_Å": "3.34 to 4.55", "mean_bader_charge_e": -0.02, "work_function_eV": 4.73, "largest_move_of_a_slab_atom_Å": 0.33, "the_last_copy_is_bonded": "H to 1 Si; Si to 2 Si and 1 W", "the_last_copy's_wavenumbers_cm-1": "118 202 301 470 540 567 746 896 1120 1398 2068 2110", "structure_Å": "Si -1.11 8.44 2.48; Si -0.85 2.43 2.46; Si 5.78 8.63 2.46; Si 5.05 1.86 2.46; Si 2.33 5.66 2.46; Si 7.28 4.10 1.38"}}, {"copies": 7, "per_nm²": 5.6, "each_further_copy_eV": {"rev-vdW-DF2": 0.05, "r²SCAN+rVV10": 0.11, "optB88-vdW": -0.01, "RPBE": 0.78, "range": "0.79 eV, 333% of their mean size (0.12 eV without RPBE)", "signs": "too near zero to tell"}, "mean_of_all_copies_eV": {"rev-vdW-DF2": -0.63, "r²SCAN+rVV10": -0.66, "optB88-vdW": -0.65, "RPBE": -0.18}, "in_rev-vdW-DF2": {"copies_by_their_bonds": {"Si to 1 Si": 6, "Si to 2 Si and 1 W": 1}, "bonds_to_the_slab_Å": {"Si–Si": "2.36 to 2.84", "Si–W": "2.65"}, "to_the_nearest_other_copy_Å": "3.34 to 4.29", "mean_bader_charge_e": 0.04, "work_function_eV": 4.85, "largest_move_of_a_slab_atom_Å": 0.26, "the_last_copy_is_bonded": "Si to 1 Si", "the_last_copy's_wavenumbers_cm-1": "75 91 230 276 453 472 811 892 908 2132 2149 2154", "structure_Å": "Si 5.93 8.55 2.46; Si -0.79 7.85 2.45; Si 11.87 2.24 2.49; Si 6.40 2.12 2.45; Si 8.71 5.54 2.49; Si 3.17 1.29 1.40; Si 2.75 5.52 2.46"}}, {"copies": 8, "per_nm²": 6.4, "each_further_copy_eV": {"rev-vdW-DF2": -0.02, "r²SCAN+rVV10": -0.12, "optB88-vdW": 0.08, "RPBE": 0.92, "range": "1.04 eV, 365% of their mean size (0.20 eV without RPBE)", "signs": "differ"}, "mean_of_all_copies_eV": {"rev-vdW-DF2": -0.55, "r²SCAN+rVV10": -0.59, "optB88-vdW": -0.55, "RPBE": -0.05}, "in_rev-vdW-DF2": {"copies_by_their_bonds": {"Si to 1 Si": 6, "Si to 2 Si and 1 W": 2}, "bonds_to_the_slab_Å": {"Si–Si": "2.37 to 2.83", "Si–W": "2.64"}, "to_the_nearest_other_copy_Å": "3.27 to 4.04", "mean_bader_charge_e": 0.03, "work_function_eV": 4.9, "largest_move_of_a_slab_atom_Å": 0.35, "the_last_copy_is_bonded": "Si to 2 Si and 1 W", "the_last_copy's_wavenumbers_cm-1": "133 192 259 396 501 575 863 913 939 2042 2071 2125", "structure_Å": "Si 6.34 8.74 2.45; Si 2.26 4.79 2.51; Si 11.78 2.48 2.45; Si -1.07 7.89 2.44; Si 8.62 5.55 2.50; Si 6.43 2.30 2.46; Si 3.20 7.72 1.40; Si 3.37 1.18 1.43"}}, {"copies": 9, "per_nm²": 7.2, "each_further_copy_eV": {"rev-vdW-DF2": 0.17, "r²SCAN+rVV10": 0.06, "optB88-vdW": 0.38, "RPBE": 1.04, "range": "0.98 eV, 238% of their mean size (0.32 eV without RPBE)", "signs": "agree"}, "mean_of_all_copies_eV": {"rev-vdW-DF2": -0.47, "r²SCAN+rVV10": -0.52, "optB88-vdW": -0.45, "RPBE": 0.07}, "in_rev-vdW-DF2": {"copies_by_their_bonds": {"Si to 1 Si": 6, "Si to 2 Si and 1 W": 3}, "bonds_to_the_slab_Å": {"Si–Si": "2.38 to 2.75", "Si–W": "2.59"}, "to_the_nearest_other_copy_Å": "3.23 to 3.80", "mean_bader_charge_e": -0.01, "work_function_eV": 4.87, "largest_move_of_a_slab_atom_Å": 0.4, "the_last_copy_is_bonded": "Si to 1 Si", "the_last_copy's_wavenumbers_cm-1": "110 161 275 361 462 544 818 904 917 2131 2149 2160", "structure_Å": "Si 6.26 4.46 1.25; Si 3.06 1.24 1.26; Si 9.47 7.68 1.26; Si 12.41 2.15 2.59; Si 5.94 8.58 2.59; Si 2.74 5.37 2.59; Si 6.37 1.46 2.43; Si -0.09 7.90 2.44; Si 9.58 4.68 2.44"}}, {"copies": 10, "per_nm²": 8.0, "mean_of_all_copies_eV": {"rev-vdW-DF2": -0.38, "r²SCAN+rVV10": -0.42, "optB88-vdW": -0.35, "RPBE": 0.2}, "in_rev-vdW-DF2": {"copies_by_their_bonds": {"Si to 1 Si": 6, "Si to 2 Si and 1 W": 3, "H to 1 Si; Si to 2 Si and 1 W": 1}, "bonds_to_the_slab_Å": {"H–Si": "1.88", "Si–Si": "2.38 to 2.82", "Si–W": "2.53 to 2.59"}, "to_the_nearest_other_copy_Å": "3.17 to 3.74", "mean_bader_charge_e": -0.03, "work_function_eV": 4.88, "largest_move_of_a_slab_atom_Å": 1.03, "the_last_copy_is_bonded": "Si to 2 Si and 1 W", "the_last_copy's_wavenumbers_cm-1": "171 191 292 446 539 558 868 877 951 1996 2061 2128", "structure_Å": "Si 9.44 7.71 1.18; Si 3.15 1.23 1.20; Si 2.34 5.14 2.55; Si 5.42 8.15 2.53; Si 6.12 1.65 2.65; Si -0.10 7.97 2.44; Si 6.30 4.53 1.25; Si 9.59 4.81 2.57; Si 13.08 2.02 2.92; Si 10.10 1.19 1.30"}}, {"copies": 12, "per_nm²": 9.6, "mean_of_all_copies_eV": {"rev-vdW-DF2": -0.2, "r²SCAN+rVV10": -0.25, "optB88-vdW": -0.13, "RPBE": 0.42}, "in_rev-vdW-DF2": {"copies_by_their_bonds": {"Si to 2 Si and 1 W": 6, "Si to 1 Si": 6}, "bonds_to_the_slab_Å": {"Si–Si": "2.50 to 2.65", "Si–W": "2.53"}, "to_the_nearest_other_copy_Å": "3.10", "mean_bader_charge_e": -0.08, "work_function_eV": 4.74, "largest_move_of_a_slab_atom_Å": 0.54, "the_last_copy_is_bonded": "Si to 1 Si", "the_last_copy's_wavenumbers_cm-1": "139 183 236 349 515 534 849 913 925 2139 2156 2167", "structure_Å": "Si 9.49 1.21 1.17; Si 9.46 7.65 1.17; Si 3.02 7.65 1.17; Si 6.25 4.43 1.17; Si -0.19 1.76 2.75; Si 3.02 4.99 2.75; Si 6.25 1.77 2.75; Si 9.45 4.98 2.75; Si -0.22 8.20 2.75; Si -0.18 4.43 1.17; Si 3.05 1.21 1.17; Si 6.22 8.20 2.75"}}], "denser_layers": "With 13 copies PET-MAD's relaxations left no such layer: a copy broke up (31 starts); two copies came within bonding distance (1 start). DFT didn't try that count. So the last row is where the search ended, and a real layer may saturate before or after it.", "lower_structures": ["In rev-vdW-DF2, with 1 in the cell, a start in which a copy broke up ended 0.44 eV a cell lower, so that layer is at best metastable."], "whether_the_methods_agree_on_further_copies": {"margin_eV": 0.05, "on_each_member's_sign": {"agree": 5, "disagree": 1, "too_close_to_tell": 2}, "on_each_pair's_order": {"agree": 20, "disagree": 3, "too_close_to_tell": 5}}, "doubts": ["Some of these results are doubtful; see the notes after them."], "notes_on_the_results": {"doubts": ["With 10 in the cell, atoms of the slab move by up to 1.0 Å, which the listed structures don't show. So those energies include a lifting of atoms or a rebuilding of the face, which wasn't searched for itself. They can lie several eV a cell above the lowest, so no further copy's energy is listed between such a row and the next."]}, "run_times": ["a search for a fragment's layers with the learned potential PET-MAD (156 atoms): 4,339 s on 16 vCPUs (AMD EPYC).", "anneals by molecular dynamics, and relaxations with a learned potential, and not DFT, 10 runs (88 to 132 atoms): 34 to 77 s each on one shared H100.", "relaxations with a learned potential, and not DFT, 10 runs (88 to 132 atoms): 1 to 2 s each on one shared H100.", "rev-vdW-DF2 relaxation of a slab in our DFT code, 38 runs (84 to 132 atoms): 26 to 269 s each on 16 vCPUs (AMD EPYC).", "rev-vdW-DF2 single point on a slab in our DFT code, with a search for lower electronic states, 12 runs (84 to 132 atoms): 16 to 349 s each on 16 vCPUs (AMD EPYC).", "r²SCAN+rVV10 single point on a slab in our DFT code, with a search for lower electronic states, 11 runs (84 to 132 atoms): 82 to 183 s each on 16 vCPUs (AMD EPYC).", "optB88-vdW single point on a slab in our DFT code, with a search for lower electronic states, 11 runs (84 to 132 atoms): 29 to 61 s each on 16 vCPUs (AMD EPYC).", "RPBE single point on a slab in our DFT code, with a search for lower electronic states, 11 runs (84 to 132 atoms): 19 to 40 s each on 16 vCPUs (AMD EPYC).", "rev-vdW-DF2 force constants of an adsorbate by finite differences in our DFT code, 10 runs (88 to 132 atoms): 266 to 435 s each on 16 vCPUs (AMD EPYC)."]}